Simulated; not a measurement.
{"formula": "CaMg2Pd", "space_group": "Cmcm", "property": "orbital make-up of the electronic states", "method": {"name": "r²SCAN, with Löwdin's projections of the states", "program": "our DFT code", "known_error": "In our tests on 61 crystals, our DFT code and VASP agreed within 0.05 eV on a centre and 1 point on a share nine times in ten, but another choice of orbitals often changes a share by 10 to 60% of itself, and typically moves a centre by 0.1 eV, or by 0.3 for an early metal's d and 0.7 for a metal's p."}, "notes": ["Our DFT code projects the states on free atoms' orbitals, made orthogonal by Löwdin's method, and our own script averages over energy, so counts and shares are approximate.", "A shell's centre is the mean energy of the middle 80% of its filled states, over all its element's atoms, and its marks are the means around their 10% and 90% points. Its count includes its share of the bonds, so a formally empty shell has one too.", "Energies are from the Fermi level, and states are counted down to −12 eV. A shell may have gaps between its marks, so its centre is a mean and needn't be a level. Weight in a distant band can pull a mark far out, and the centre too.", "Densities of states are of both spins, and are converged to about 5%, except beside narrow peaks and in dips. Those at the Fermi level are averaged over about 0.1 eV, so beside a steep edge they take in its tail.", "The empty d shell of Ca is projected on for the shares, and not for the counts.", "The d shell of Ca is wide enough to take in part of the neighbours' states, so its weight at the Fermi level can be too high."], "caution": "Some of these results are doubtful; see the notes after them.", "structure": {"cell": {"a": 4.258, "b": 10.631, "c": 8.154}, "sites": [["Ca", "4c", 0, 0.0572, 0.25], ["Mg", "8f", 0, 0.3434, 0.0579], ["Pd", "4c", 0, 0.7701, 0.25]], "relaxed_in": "r²SCAN", "starting_structure": "a calculated one, made by putting other elements into a structure from the Materials Project or the Crystallography Open Database and relaxing it with the learned potential PET-OMat"}, "values": {"filled_shells": {"Pd 4d": {"electrons_per_atom": 9.7, "centre_eV": -3.18, "lower_mark_eV": -3.7, "upper_mark_eV": -2.6}}, "states_at_the_fermi_level_per_eV_per_atom": 0.54, "mean_states_per_eV_per_atom_in_ranges_from_the_fermi_level": {"−1.5 to 0 eV": 0.39, "−0.3 to 0 eV": 0.46, "0 to 0.3 eV": 0.58, "0 to 1.5 eV": 0.51}, "shares_at_the_fermi_level_percent": {"Ca 3d": 28, "Pd 4d": 5, "the rest": 67}, "states_at_the_fermi_level_per_eV_per_atom_of_its_element": {"Ca 3d": 0.61, "Pd 4d": 0.11}}, "ground_state": {"method": "r²SCAN", "program": "our DFT code", "energy_above_hull_meV_per_atom": 0, "magnetic_order": "none"}, "notes_on_the_results": {"notes": ["Within 1.5 eV of the Fermi level the density of states, per eV and atom and averaged over about 0.1 eV, is highest (0.60) at +0.10 eV. Within 1.5 eV of the Fermi level it is lowest (0.30) at −1.40 eV.", "The rest of the states lies in shells that aren't named, such as most elements' outer s, or in no orbital, as between the atoms. At the Fermi level it is so large that the named shells are a poor description. Most metals' empty p shells aren't projected on, so their neighbours' counts and shares take in part of that weight."]}, "run_times": {"this_property": ["Our DFT code, r²SCAN single point with density of states, 2 runs (8 atoms, 405 k-points, 2,312-point k-mesh for the density of states): 22 to 23 s each on 16 vCPUs (AMD EPYC).", "Of these, the runs added for the analysis of the shells (methods run: r²SCAN) used 6.1 vCPU-minutes.", "Of these, the runs added for the analysis of the Fermi level (methods run: r²SCAN) used 5.9 vCPU-minutes.", "A calculation may also rest on runs that weren't added for it."]}}